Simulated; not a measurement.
{"formula": "RbLiAg2Br4", "space_group": "I222", "property": "spin–orbit splittings at the band edges", "method": {"name": "r²SCAN with spin–orbit coupling", "program": "dft", "known_error": "In our tests on 11 semiconductors with no atom heavier than tellurium, r²SCAN's split-off energies were typically 5% under the measured ones (in Carrier and Wei, arXiv:cond-mat/0403409), while its gaps are usually too narrow, and its spin splittings have had only one test against measurement (Sakano et al., arXiv:1205.3005)."}, "notes": ["The bands, and so the gap, were made self-consistent with spin–orbit coupling, with no atom moved.", "Coordinates of k are in the reciprocal axes of the conventional cell.", "The remaining notes are on the crystal's structure and ground state.", "r²SCAN+rVV10 puts Cu's and Ag's filled d levels too high, so such a compound's gap is typically 1 to 2 eV too narrow, and can close."], "structure": {"cell": {"a": 7.149, "b": 7.616, "c": 8.293}, "sites": [["Rb", "2a", 0, 0, 0], ["Li", "2c", 0, 0, 0.5], ["Ag", "4j", 0, 0.5, 0.1762], ["Br", "8k", 0.2076, 0.1967, 0.3368]], "relaxed_in": "r²SCAN+rVV10", "starting_structure": "a calculated one from the Alexandria database"}, "values": {"r²SCAN_gap_without_the_coupling_eV": 1.8, "r²SCAN_gap_with_the_coupling_eV": 1.79, "valence_top_at": "zone-boundary point k = (0, 0, 1)", "conduction_bottom_at": "Γ", "valence_spin_splitting_meV": 0, "valence_spin_splitting_coefficient_α_eV_Å": "under 0.05", "conduction_spin_splitting_meV": 0, "conduction_spin_splitting_coefficient_α_eV_Å": "under 0.05"}, "ground_state": {"method": "r²SCAN+rVV10", "program": "dft", "energy_above_hull_meV_per_atom": 27, "magnetic_order": "none"}, "notes_on_the_results": {"notes": ["Without the coupling, neither edge is a threefold level that lies clear of the other bands, so no split-off energy is given.", "Spins at the valence edge: the band's two branches lie within 1 meV of each other. Near the zone-boundary point k = (0, 0, 1) they have no splitting that is linear in k, or one with a coefficient under 0.05 eV Å. The fit gives about 0.031, which is too small to be resolved here.", "Spins at the conduction edge: the band's two branches lie within 1 meV of each other. Near Γ they have no splitting that is linear in k, or one with a coefficient under 0.05 eV Å. The fit gives about 0.036, which is too small to be resolved here."]}, "run_times": {"this_property": ["r²SCAN single point, 2 runs (8 atoms): 8 s (45 k-points) and 30 s (192 k-points) on 4 vCPUs (Intel Xeon).", "r²SCAN single point with band energies, 2 runs (8 atoms, 45 k-points): 14 s (bands at 16 k-points) and 26 s (bands at 51 k-points) on 4 vCPUs (Intel Xeon).", "r²SCAN+SOC single point with band energies (8 atoms, 45 k-points, with a search for the band edges over many further k-points): 12 s on 16 vCPUs (AMD EPYC).", "Together these used 8.4 vCPU-minutes."]}}